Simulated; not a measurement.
{"formula": "Ba3Ta2Se9", "space_group": "P2_1/c", "property": "the band gap in LAK, TASK, mTASK or HLE17, semilocal stand-ins for a hybrid", "method": {"name": "a meta-GGA made for gaps, starting from the crystal as relaxed in r²SCAN+rVV10", "program": "VASP 6.6.1", "settings": {"functional": "HLE17"}, "run_in": "HLE17", "in_general": "Each meta-GGA is self-consistent on the ground state's structure and magnetic order, without spin–orbit coupling. Against measured gaps, our mean signed errors for s–p semiconductors and for insulators over 4.5 eV were: TASK +0.1 and −0.5 eV, mTASK +0.4 and +0.5, LAK −0.2 and −2.4, HLE17 −0.3 and −1.7, and r²SCAN −0.6 and −2.5. All were low for oxides with empty d shells, and TASK averaged −0.7 in oxides and fluorides. VASP gives the levels, and our own scripts find the band edges. Any check in GPAW calls Libxc through a wrapper of our own for LAK and HLE17, and makes some of its PAW files afresh.", "caveats": ["HLE17's authors scaled its exchange and correlation empirically, partly to match semiconductors' measured band gaps, and this crystal may have been among those used."]}, "structure": {"cell": {"a": 7.366, "b": 12.394, "c": 17.605, "beta": 97.38}, "sites": [["Ba", "4e", 0.2381, 0.0871, 0.0848], ["Ba", "4e", 0.2475, 0.0638, 0.4175], ["Ba", "4e", 0.2505, 0.7477, 0.7472], ["Ta", "4e", 0.2163, 0.0624, 0.8508], ["Ta", "4e", 0.2757, 0.0682, 0.6527], ["Se", "4e", -0.0006, 0.0232, 0.2501], ["Se", "4e", 0.0073, 0.652, 0.5808], ["Se", "4e", 0.0084, 0.1932, 0.6175], ["Se", "4e", 0.195, 0.5841, 0.0703], ["Se", "4e", 0.2467, 0.2304, 0.7553], ["Se", "4e", 0.3185, 0.5787, 0.4385], ["Se", "4e", 0.4624, 0.21, 0.8798], ["Se", "4e", 0.4954, 0.5136, 0.2566], ["Se", "4e", 0.4897, 0.1611, 0.5816]], "relaxed_in": "r²SCAN+rVV10", "starting_structure": "a measured one from the Crystallography Open Database"}, "values": {"band_gap_in_HLE17_in_eV": 1.47, "excess_of_the_least_direct_gap_over_the_band_gap_in_HLE17_in_eV": 0}, "notes_on_the_results": {"notes": ["Band gap in HLE17, by VASP, on the structure that r²SCAN+rVV10 gave: 1.47 eV, direct, at Γ.", "Band gap in r²SCAN+rVV10 itself, by our DFT code in the ground state: 1.51 eV, direct, at Γ."]}, "run_times": {"this_calculation": ["VASP, HLE17 ground state and band-edge search (56 atoms, 6 k-points): 35 min on 60 vCPUs (AMD EPYC)."]}}